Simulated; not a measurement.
{"formula": "Ca4Sb3", "space_group": "I-43d", "property": "Bader charges", "method": {"name": "r²SCAN+rVV10, with Bader's analysis of the density", "program": "our DFT code", "known_error": "In our tests on over 100 crystals, our DFT code's and VASP's mean charges of an element differed by 0.01 e in the median, and by about 0.3 e at most, in perchlorates, where our DFT code's match a calculation with all the electrons."}, "notes": ["A Bader charge is not an oxidation state: in a salt it's usually smaller, and in an alloy it also counts how the atoms share the space.", "Our own script averages the atoms' charges, and gives any maximum of the density on a bond between two like atoms of a non-metal or metalloid to those atoms.", "Electrons between the atoms, as in an electride, count as an atom's unless the density has a maximum there.", "The values leave out spin–orbit coupling."], "values": {"mean_charges_e": {"Ca": 1.38, "Sb": -1.84}, "mean_basin_volumes_Å3": {"Ca": 15.3, "Sb": 49.4}}, "structure": {"cell": {"a": 9.426}, "sites": [["Ca", "16c", 0.0744, 0.0744, 0.0744], ["Sb", "12a", 0.375, 0, 0.25]], "relaxed_in": "r²SCAN+rVV10", "starting_structure": "a calculated one, made by putting other elements into a structure from the Materials Project or the Crystallography Open Database and relaxing it with the learned potential PET-OMat"}, "ground_state": {"method": "r²SCAN+rVV10", "program": "our DFT code", "energy_above_hull_meV_per_atom": 25, "magnetic_order": "none"}, "notes_on_the_results": {"notes": ["The remaining notes are on the crystal's structure and ground state.", "The crystal lies 25 meV per atom above another structure of this formula, one built by analogy with a form of Ca₄As₃, in space group Pbam."]}, "run_times": {"this_property": ["Our DFT code, r²SCAN+rVV10 single point with Bader charges (14 atoms, 6×6×6 k-mesh): 74 s on 4 vCPUs (Intel Xeon)."]}}